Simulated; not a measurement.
{"formula": "In2CrBr4", "space_group": "I4/mmm", "property": "band gap", "method": {"name": "HSE06, without phonons or spin–orbit coupling", "program": "dft", "known_error": "In our tests on 44 magnetic insulators of 3d metals, HSE06 missed the measured gap, mostly an edge of absorption, by 0.7 eV on average, and was usually too wide."}, "notes": ["The least direct gap is taken within one spin.", "HSE06 can hold up moments and open a false gap in a compound that is really a metal, as many with one d electron or a mixed valence are.", "HSE06 with spin–orbit coupling isn't set up here for magnets.", "Spin–orbit coupling, which is left out, may change this gap.", "Coordinates of k are in the reciprocal axes of the conventional cell.", "The remaining notes are on the crystal's structure and ground state.", "r²SCAN+U+rVV10 can choose the wrong magnetic order, or give one to a crystal that really has none."], "caution": "The crystal's structure or ground state is in some doubt; see the notes after the results.", "structure": {"cell": {"a": 5.228, "c": 15.93}, "sites": [["In", "4e", 0, 0, 0.3618], ["Cr", "2a", 0, 0, 0], ["Br", "4c", 0, 0.5, 0], ["Br", "4e", 0, 0, 0.1623]], "relaxed_in": "r²SCAN+U+rVV10 (U = 1 eV on Cr)", "starting_structure": "a calculated one from the Alexandria database"}, "values": {"band_gap_eV": 0.15, "gap_type": "indirect", "valence_top_at": "zone-boundary point k = (0.5, 0.5, 0.5)", "conduction_bottom_at": "zone-boundary point k = (0, 0, 1)", "least_direct_gap_eV": 1.23, "least_direct_gap_at": "zone-boundary point k = (0.5, 0.5, 0.5)", "band_gap_with_spin_orbit_eV": null, "sizes_of_the_largest_moments_within_atomic_spheres_μB": {"Cr": 3.59}}, "ground_state": {"method": "r²SCAN+U+rVV10", "program": "dft", "energy_above_hull_meV_per_atom": 62, "band_gap_eV": 0.0, "magnetic_order": "ferromagnetic", "kind_of_order_is_decided_in_this_method": false}, "notes_on_the_results": {"notes": ["Both edges belong to the majority spin.", "The remaining notes are on the crystal's structure and ground state.", "The magnetic order is undecided, since the lowest states are too close to rank with confidence.", "The Cr ions lie on a symmetry axis and, by a rough count from the net moment, may have their d level partly filled, and no run started from a Jahn–Teller distortion that alternates from ion to ion. So r²SCAN+U+rVV10 could have missed a gap that needs such a distortion, or an order of the orbitals or charges.", "The crystal comes out as a metal with its U, which suits insulators: a U favours moments, and an order of charges or orbitals that would open a gap can be missed."]}, "run_times": {"this_property": ["HSE06 single point with band energies, 3 runs (7 atoms, 75 k-points, spin-polarised): from 25 s to 41 s (both of those: bands at 5 k-points) on 16 vCPUs (Intel Xeon), summing to 97 s.", "PBEsol+U single point, 2 runs (7 atoms, 16 k-points, spin-polarised): 6 s each on 4 vCPUs (Intel Xeon).", "PBEsol+U search for the lowest filling of the orbitals (7 atoms, 16 k-points, spin-polarised, light settings): 24 s on 4 vCPUs (Intel Xeon).", "Together these used 28 vCPU-minutes."]}}